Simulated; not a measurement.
{"formula": "Sr3Au4Sn2", "space_group": "C2/m", "property": "Mössbauer parameters", "of": {"nucleus": "197Au"}, "method": {"name": "r²SCAN", "program": "dft", "known_error": "Those of linear gold(I) were 11 to 38% too small, and those of square-planar gold(III) up to 1.9 mm/s off, most of all where the measured one is near zero."}, "notes": ["Spin–orbit coupling is left out, which can move the gradients at and beside Au and Sn. In our tests it moved some heavy elements' by next to nothing, and Bi's in Bi₂Se₃ by over half.", "The line was fitted to shifts from −1.47 to +2.45 mm/s, so one outside that range may be further off."], "values": {"sites": {"Au1": {"isomer_shift_mm_per_s": null, "quadrupole_splitting_mm_per_s": 1.76, "Vzz_1e21_V_per_m2": 15.8, "asymmetry": 0.55, "Vzz_axis": "towards a neighbouring Sn"}, "Au2": {"isomer_shift_mm_per_s": null, "quadrupole_splitting_mm_per_s": 4.02, "Vzz_1e21_V_per_m2": 37.3, "asymmetry": 0.29, "Vzz_axis": "at 84° to its shortest bond (to Sn)"}}}, "structure": {"cell": {"a": 11.71, "b": 4.726, "c": 9.301, "beta": 112.52}, "sites": [["Sr", "2a", 0, 0, 0], ["Sr", "4i", 0.3644, 0, 0.3064], ["Au", "4i", 0.0903, 0, 0.4235], ["Au", "4i", 0.279, 0, 0.9359], ["Sn", "4i", 0.3394, 0, 0.6719]], "relaxed_in": "r²SCAN", "starting_structure": "a calculated one from the Alexandria database"}, "ground_state": {"method": "r²SCAN", "program": "dft", "energy_above_hull_meV_per_atom": 46, "magnetic_order": "none"}, "notes_on_the_results": {"notes": ["The parameters are for atoms at rest. Velocities are for the γ ray of 77.3 keV. The splitting has the sign of eQVzz, for the ground level's tabulated quadrupole moment Q of +547 mb (Stone, IAEA, INDC(NDS)-0833, 2021). A site's number counts its element's sites in the structure's order.", "At Au1 the isomer shift comes out as +3.75 mm/s.", "At Au2 the isomer shift comes out as +5.14 mm/s.", "By Löwdin's projections in the DFT code, Au1's d orbitals hold 9.64 electrons, and dxy + dx²−y² − (dxz + dyz)/2 − dz² is −0.01, with z along the axis of Vzz; Au2's d orbitals hold 9.70 electrons, and dxy + dx²−y² − (dxz + dyz)/2 − dz² is −0.03, with z along the axis of Vzz. These counts move charge from anions to cations, so they compare only between sites with like neighbours, and to about 0.03 electron. A positive imbalance makes Vzz more positive, but uneven p orbitals, which aren't counted, often outweigh it.", "The isomer shift is against a source in Pt, from the density at the nucleus by a straight line that is fitted to the measured shifts of 12 sites. It misses those by nearly a fifth of their range, so the shift isn't given as a value."]}, "run_times": {"this_property": ["r²SCAN single point with electric field gradients (9 atoms, 1,728 k-points): 1.7 min on 16 vCPUs (Intel Xeon).", "r²SCAN single point with electric field gradients on a coarser k-mesh as a check (9 atoms, 810 k-points): 4.0 min on 4 vCPUs (Intel Xeon).", "r²SCAN single point (9 atoms, 480 k-points): 21 s on 16 vCPUs (AMD EPYC).", "Together these used 49 vCPU-minutes."]}}